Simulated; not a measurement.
{"formula": "C15H9NO4S", "space_group": "P-1", "property": "orbital make-up of the electronic states", "method": {"name": "r²SCAN+rVV10, with Löwdin's projections of the states", "program": "our DFT code", "known_error": "In our tests on 61 crystals, our DFT code and VASP agreed within 0.05 eV on a centre and 1 point on a share nine times in ten, but another choice of orbitals often changes a share by 10 to 60% of itself, and typically moves a centre by 0.1 eV, or by 0.3 for an early metal's d and 0.7 for a metal's p."}, "notes": ["Our DFT code projects the states on free atoms' orbitals, made orthogonal by Löwdin's method, and our own script averages over energy, so counts and shares are approximate.", "A shell's centre is the mean energy of the middle 80% of its filled states, over all its element's atoms, and its marks are the means around their 10% and 90% points. Its count includes its share of the bonds, so a formally empty shell has one too.", "Energies are from the valence-band top, and states are counted down to −12 eV. A shell may have gaps between its marks, so its centre is a mean and needn't be a level. Weight in a distant band can pull a mark far out, and the centre too.", "The shares of the highest filled and the lowest empty state are means over any states that are degenerate with them. Those within 0.3 eV can differ, since a flatter band nearby can outweigh that state.", "The rest of the states lies in shells that aren't named, such as most elements' outer s, or in no orbital, as between the atoms.", "The remaining notes are on the crystal's structure and ground state.", "In a crystal of molecules, the gap in r²SCAN+rVV10 was typically 35 to 45% narrower than by G₀W₀ in our tests."], "caution": "Some of these results are doubtful; see the notes after them.", "structure": {"cell": {"a": 6.024, "b": 7.822, "c": 14.332, "alpha": 100.27, "beta": 93.2, "gamma": 111.66}, "sites": [["C", "2i", -0.0038, 0.0509, 0.2069], ["C", "2i", 0.0508, 0.2576, 0.6212], ["C", "2i", 0.0403, 0.8929, 0.2344], ["C", "2i", 0.0568, 0.2802, 0.1065], ["C", "2i", 0.1042, 0.6541, 0.85], ["C", "2i", 0.1089, 0.1337, 0.1337], ["C", "2i", 0.1308, 0.2199, 0.7062], ["C", "2i", 0.1638, 0.8786, 0.749], ["C", "2i", 0.214, 0.7347, 0.777], ["C", "2i", 0.1961, 0.8539, 0.4286], ["C", "2i", 0.2119, 0.3888, 0.5776], ["C", "2i", 0.353, 0.1888, 0.0128], ["C", "2i", 0.3747, 0.3058, 0.7428], ["C", "2i", 0.4532, 0.4768, 0.6159], ["C", "2i", 0.4646, 0.5682, 0.3031], ["H", "2i", 0.1407, 0.5404, 0.8717], ["H", "2i", 0.1465, 0.4188, 0.5131], ["H", "2i", 0.2523, 0.9399, 0.6924], ["H", "2i", 0.2749, 0.5055, 0.2751], ["H", "2i", 0.3405, 0.6855, 0.7423], ["H", "2i", 0.3287, 0.9836, 0.0903], ["H", "2i", 0.4401, 0.2737, 0.8069], ["H", "2i", 0.4229, 0.4198, 0.4174], ["H", "2i", 0.4321, 0.8667, 0.5286], ["O", "2i", 0.1974, 0.8418, 0.2048], ["O", "2i", 0.2663, 0.7789, 0.4935], ["O", "2i", 0.3193, 0.0087, 0.4126], ["O", "2i", 0.495, 0.1714, 0.9586], ["N", "2i", 0.2692, 0.0868, 0.0809], ["S", "2i", 0.2211, 0.3605, 0.0164]], "relaxed_in": "r²SCAN+rVV10", "starting_structure": "a measured one from the Crystallography Open Database"}, "values": {"filled_shells": {"C 2p": {"electrons_per_atom": 2.6, "centre_eV": -5.15, "lower_mark_eV": -9.7, "upper_mark_eV": -1.2}, "H 1s": {"electrons_per_atom": 0.6, "centre_eV": -6.26, "lower_mark_eV": -10.3, "upper_mark_eV": -3.5}, "O 2p": {"electrons_per_atom": 4.6, "centre_eV": -4.1, "lower_mark_eV": -7.9, "upper_mark_eV": -1.0}, "N 2p": {"electrons_per_atom": 3.7, "centre_eV": -6.44, "lower_mark_eV": -10.6, "upper_mark_eV": -1.2}, "S 3p": {"electrons_per_atom": 3.9, "centre_eV": -3.31, "lower_mark_eV": -7.6, "upper_mark_eV": -0.6}}, "shares_within_0.3_eV_of_the_valence_band_top_percent": {"C 2p": 57, "O 2p": 16, "S 3p": 16, "N 2p": 10, "the rest": 1}, "shares_within_0.3_eV_of_the_conduction_band_bottom_percent": {"C 2p": 73, "O 2p": 21, "N 2p": 1, "the rest": 4}, "shares_of_the_highest_filled_state_percent": {"C 2p": 60, "S 3p": 15, "O 2p": 14, "N 2p": 10, "the rest": 1}, "shares_of_the_lowest_empty_state_percent": {"C 2p": 73, "O 2p": 21, "H 1s": 1, "the rest": 5}}, "ground_state": {"method": "r²SCAN+rVV10", "program": "our DFT code", "energy_above_hull_meV_per_atom": 210, "magnetic_order": "none"}, "notes_on_the_results": {"notes": ["What a shell has below the lowest energy that is counted, as in the 2s bands of N, O and F, is left out, so its count can be short. That limit may run through a band here, so the marks and centres of H 1s and N 2p may depend on it.", "The remaining notes are on the crystal's structure and ground state.", "Its volume ends 5% smaller than in the measured structure from which it began. The calculation leaves out thermal and zero-point expansion."]}, "run_times": {"this_property": ["Our DFT code, r²SCAN+rVV10 single point with density of states (60 atoms, 60 k-points, 320-point k-mesh for the density of states): 2.2 min on 16 vCPUs (AMD EPYC)."]}}